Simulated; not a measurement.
{"formula": "Ba3In2O6", "space_group": "I4/mmm", "property": "point defect", "of": {"defect": "N on O's site", "site": ["O", "8g", 0, 0.5, 0.084]}, "method": {"name": "HSE06 supercell at one k-point, with the atoms held where r²SCAN left them after a search in PBEsol, and corrected for its size", "program": "VASP 6.6.1, with our DFT code for the band gap and the permittivities, and pydefect 0.10.1 for the correction", "known_error": "Only two deep acceptors' levels were checked, which were 0.06 and 0.13 eV deeper than measured."}, "notes": ["Charges from +1 to −1 were calculated, in a supercell of 99 atoms whose images lie 12.6 Å apart. There, at one mean-value k-point, away from Γ, VASP relaxed nine defect structures with PBEsol, and then, with r²SCAN, the best at each charge that the defect held. A relaxation stops, often at its first step in the second functional, once it is predicted to gain under 4 meV more in the first or 8 meV in the second, and that gain is counted. One that runs out of steps may have up to 50 meV left. The size correction (after Kumagai and Oba) uses a static permittivity of 17 to 25 by axis. Of two sites it is on the one that is lowest at a charge of −1, by 0.13 eV in PBEsol. Its other charges were started only there, and on another site its levels may differ.", "Each charge's spin was chosen in PBEsol, at a k-point that splits degenerate levels, so a higher one may be the true one. Only the nearest neighbours are listed, so longer bonds may be left out.", "The remaining notes are on the crystal's structure and ground state.", "The gap of an oxide of Zn, Cd, In or tetravalent Sn in r²SCAN is often half the real one."], "caution": "Some of these results are doubtful; see the notes after them.", "structure": {"cell": {"a": 4.203, "c": 21.653}, "sites": [["Ba", "2a", 0, 0, 0], ["Ba", "4e", 0, 0, 0.1831], ["In", "4e", 0, 0, 0.3977], ["O", "4e", 0, 0, 0.3016], ["O", "8g", 0, 0.5, 0.084]], "relaxed_in": "r²SCAN", "starting_structure": "a measured one from the Crystallography Open Database"}, "values": {"host_band_gap_eV": 2.1, "stable_charges": [1, 0, -1], "transition_levels": [{"charges": "+1/0", "above_valence_band_eV": 0.57, "below_conduction_band_eV": 1.52}, {"charges": "0/-1", "above_valence_band_eV": 1.97, "below_conduction_band_eV": 0.13}]}, "ground_state": {"method": "r²SCAN", "program": "our DFT code", "energy_above_hull_meV_per_atom": 0, "magnetic_order": "none"}, "notes_on_the_results": {"notes": ["VASP then ran HSE06 on four of the defect's structures and on the perfect cell, with the atoms held. Those are the states that were stable in r²SCAN or might become so, and the hybrid hasn't tested any other charge. The valence-band top is the perfect cell's highest level, moved by r²SCAN's step from its k-point to the true top, and the gap of 2.1 eV is HSE06's by our DFT code.", "As the Fermi level rises through the gap, the defect's charge goes from +1 to 0, then −1. (+1/0) lies 0.57 eV above the valence-band top and 1.52 eV below the conduction-band bottom. (0/−1) lies 1.97 eV above the valence-band top and 0.13 eV below the conduction-band bottom.", "Counting from the valence-band top, the study from r²SCAN's energies, in the same gap, has (+1/0) at 0.60 eV; (0/−1) at 1.94 eV.", "At a charge of −1, it has 2 In at 2.09 Å and 4 Ba at 2.75 to 2.96 Å, where O had 2 In at 2.14 Å and 4 Ba at 2.78 to 3.00 Å. At a charge of 0, with one unpaired electron and 82% of the atoms' spin on one N, it has 2 In at 2.17 Å and 4 Ba at 2.77 to 3.09 Å, where O had 2 In at 2.14 Å and 4 Ba at 2.78 to 3.00 Å. At a charge of +1, with two unpaired electrons and 78% of the atoms' spin on one N, it has 2 In at 2.24 Å and 4 Ba at 2.85 to 3.19 Å, where O had 2 In at 2.14 Å and 4 Ba at 2.78 to 3.00 Å.", "Not every starting structure settled in the search for a distortion that traps a hole at a charge of −1, so a lower state at a charge of 0 may have been missed."]}, "run_times": {"this_property": ["Our DFT code, r²SCAN single point (11 atoms, 64 k-points): 6 s on 4 vCPUs (AMD EPYC).", "Our DFT code, HSE06 single point with band energies (11 atoms, 147 k-points, bands at 2 k-points): 84 s on 16 vCPUs (AMD EPYC).", "Our DFT code, r²SCAN single point with band energies (11 atoms, 147 k-points, bands at 4 k-points): 22 s on 4 vCPUs (Intel Xeon).", "Our DFT code, r²SCAN DFPT Γ-point phonons, permittivity and Born charges with their ground state (11 atoms, 100 k-points, further k-points of its own for the field's response): 35 s on 16 vCPUs (AMD EPYC).", "pydefect, finite-size charge corrections, 17 runs: 2 to 3 s each on 4 vCPUs, summing to 41 s.", "Its runs, timed or not, include those on the perfect crystal, and the semilocal search for the defect's structures."]}}